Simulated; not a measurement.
{"formula": "Na2MnTi2Te6", "space_group": "C2/m", "property": "magnetic ground state among collinear orders", "method": {"name": "r²SCAN+rVV10", "program": "dft", "known_error": "On metals of V to Ni other than oxides and halides in our tests, it told rightly whether a magnet has a net moment or is an antiferromagnet in 82 of 96, made strong magnets' net moments 14% too large on average, and gave moments to 13 of 22 that have no magnetic order. Its competing phases and elements may have used any of our builds. Put on one zero, their energies agreed within 0.13 meV per atom in nine of ten, but about one magnetic run in fifty ended in another state."}, "notes": ["The moments are spins alone, and a site's is that within a sphere whose radius is about 0.4 of its atom's shortest bond.", "A label such as Te1 counts that element's sites, in the structure's order.", "The values with spin–orbit coupling rest on a further run, with no atom moved and the spins started along c. All the others leave it out.", "The polarisation is averaged over about 0.1 eV.", "Moments that are too large can reverse the polarisation's sign, as they do in iron.", "In our tests, without rVV10, r²SCAN made most magnetic metals' net moments too large, a few by over half. A weak moment can be several times too large, and even a large one may not be real."], "caution": "Some of these results are doubtful; see the notes after them.", "values": {"magnetic_order": "ferromagnetic", "kind_of_order_is_decided_in_this_method": false, "net_moment_μB_per_formula_unit": 5.03, "magnetisation_T": 0.19, "site_moments_μB": {"Mn": 4.27, "Ti": 0.34, "Te1": -0.04}, "spin_polarisation_at_fermi_level_percent": 88, "with_spin_orbit": {"sizes_of_spin_moments_μB": {"Mn": 4.26, "Ti": 0.36}, "net_spin_moment_μB_per_formula_unit": 5.05}, "without_it_on_the_same_k_points": {"sizes_of_spin_moments_μB": {"Mn": 4.27, "Ti": 0.34}, "net_spin_moment_μB_per_formula_unit": 5.02}, "list_of_orders": [{"order": "parallel spins", "energy_meV_per_magnetic_atom": 0}, {"order": "spins opposed in none of the Mn–Mn pairs at 6.87 Å, none at 6.98 Å and all at 7.83 Å", "energy_meV_per_magnetic_atom": 3.2}, {"order": "spins opposed in half of the Mn–Mn pairs at 6.87 Å, 1/4 at 6.98 Å and all at 7.83 Å", "energy_meV_per_magnetic_atom": 9.1}, {"order": "spins opposed in all of the Mn–Mn pairs at 6.87 Å, half at 6.98 Å and all at 7.83 Å", "energy_meV_per_magnetic_atom": 14.0}]}, "structure": {"cell": {"a": 6.869, "b": 12.155, "c": 7.834, "beta": 107.58}, "sites": [["Na", "4g", 0, 0.1584, 0], ["Mn", "2c", 0, 0, 0.5], ["Ti", "4h", 0, 0.3266, 0.5], ["Te", "4i", 0.2719, 0, 0.2937], ["Te", "8j", 0.2462, 0.1689, 0.7174]], "relaxed_in": "r²SCAN+rVV10", "starting_structure": "a calculated one from the Alexandria database"}, "ground_state": {"method": "r²SCAN+rVV10", "program": "dft", "energy_above_hull_meV_per_atom": 46}, "notes_on_the_results": {"notes": ["By their coarse meshes of k-points, the list's energies can be several meV off.", "The magnetic order is undecided, since the lowest states are too close to rank with confidence. One of them has opposed spins and no net moment, and the values are for another.", "This is the lowest state found from eight collinear starts. The list's distances and energies, per Mn, are from rougher runs with fewer k-points, on the structure relaxed from parallel spins. With the full k-points, and relaxed only where that promised a gain, the best other state lies 3.3 meV per Mn higher. The list leaves out further states, from +15.0 up.", "It isn't a half-metal: the minority spin has a gap of 0.12 eV, but the Fermi level lies 0.09 eV below it.", "The ground state's bands, in r²SCAN+rVV10, touch or overlap only slightly, and that functional can close a real gap.", "Spin–orbit coupling takes the ground state's density of states at the Fermi level from 0.18 to 0.27 per eV per atom."]}}